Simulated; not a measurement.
{"formula": "Tm6PuO12", "space_group": "R-3", "property": "relaxed structure and formation energy", "method": {"name": "r²SCAN", "program": "our DFT code", "known_error": "On compounds of Pa to Cm in our tests, with or without rVV10, it missed over 50 measured formation enthalpies by 0.07 to 0.08 eV per atom and 147 volumes by 2.2% on average."}, "notes": ["A learned potential took the relaxation's first steps, and DFT finished it. No distortion of lower symmetry was looked for, except any that an order of spins or orbitals brings, so the crystal may be unstable against one.", "The values with spin–orbit coupling rest on a further run, with no atom moved and the spins started along c. All the others leave it out.", "The hull is built from a list of measured and predicted phases of these elements, in the same method. Most of those were relaxed by a learned potential and then loosely by DFT, which in a few left the potential's cell as it was.", "The density takes Pu's mass number as 244.", "A label such as O1 counts that element's sites, in the structure's order.", "Our list of phases has no other structure of this formula, so none was compared.", "Tm is calculated as trivalent, with its 4f electrons held in the core, so their moment and levels are left out. Its PAW file is pslibrary's, regenerated with an added f projector that was set by agreement with VASP.", "Holding 4f in the core leaves false steps in formation energy from one lanthanide to the next. In our tests against measurement, and relative to La₂O₃, the sesquioxides in plain r²SCAN are bound too weakly by 0.4 eV for each Pr, 0.25 for Nd and 0.1 for Sm, and too strongly by up to 0.1 for Tb to Er and 0.2 for Tm. Gd's and Lu's, with 4f in the valence, are 0.15 and 0.2 too weak on that scale. The steps are smaller in alloys. The energy above the hull mostly cancels these steps. A frozen 4f shell overstates the lanthanides' contraction. In our r²SCAN tests against measured cells, insulators' volumes were typically 2% too large with Pr or Nd and 1 to 2% too small with Dy to Tm, against 0.5% too large with Y, La or Lu. Tm's empty 4f level may really lie below the conduction band, and narrow the gap.", "A partly filled 5f shell has several states in r²SCAN, and a calculation can end in one that is up to 0.1 eV per atom above the lowest, with another gap and another ranking of the magnetic orders.", "The moments on plutonium are the spins alone, without the orbital moment, which opposes the spin and is usually as large or larger. The real moments on plutonium, and their order, may be quite different, or they may vanish.", "Plutonium has no stable isotope, so this crystal is radioactive.", "The formation energy isn't corrected for spin–orbit coupling.", "Its values with spin–orbit coupling are our DFT code's without it, plus the changes that VASP finds in r²SCAN, since our DFT code can't add it with our PAW files that hold 4f electrons in the core.", "r²SCAN can choose the wrong magnetic order, or give one to a crystal that really has none."], "caution": "Some of these results are doubtful; see the notes after them.", "values": {"formation_energy_eV_per_atom": -3.785, "energy_above_hull_meV_per_atom": 0, "band_gap_eV": 0.97, "gap_is_direct": false, "least_direct_gap_eV": 0.99, "density_g_per_cm3": 9.56, "volume_Å3_per_atom": 13.26, "magnetic_order_without_4f_moments": "ferromagnetic", "kind_of_order_is_decided_in_this_method": false, "net_moment_without_4f_moments_μB_per_formula_unit": 2.0, "band_gap_with_spin_orbit_eV": 0.94, "dimensions_of_bonding": 3, "is_polar": false, "nearest_neighbours_Å": {"Pu–O": 2.06, "Tm–O": 2.17}, "neighbours": {"Tm": "7 O (6 at 2.17 to 2.31 and 1 at 2.69 Å)", "Pu": "6 O at 2.06 Å [PuO₆ octahedron, angles 84 to 96°]", "O1": "4 Tm at 2.17 to 2.25 Å", "O2": "1 Pu at 2.06 Å and 3 Tm (2 at 2.31 and 1 at 2.69 Å)"}, "shortest_distances_of_other_pairs_Å": {"Tm–Tm": 3.45, "Tm–Pu": 3.62}, "lowest_mixture_of_other_formulas": [{"formula": "Tm2O3", "space_group": "Ia-3", "share_of_atoms": 0.658, "formation_energy_eV_per_atom": -4.015, "structure_is_from": "the Materials Project"}, {"formula": "TmPuO4", "space_group": "R-3m", "share_of_atoms": 0.316, "formation_energy_eV_per_atom": -3.559, "structure_is_from": "OQMD"}, {"formula": "O2", "space_group": "C2/m", "share_of_atoms": 0.026, "formation_energy_eV_per_atom": -0.028, "structure_is_from": "the Materials Project"}], "energy_above_that_mixture_meV_per_atom": -19}, "structure": {"cell": {"a": 9.743, "c": 9.193}, "sites": [["Tm", "18f", 0.0371, 0.251, 0.6406], ["Pu", "3a", 0, 0, 0], ["O", "18f", 0.0299, 0.2199, 0.3975], ["O", "18f", 0.036, 0.1976, 0.8857]], "relaxed_in": "r²SCAN", "before_relaxation": {"source": "a calculated one from the Alexandria database", "space_group": "R-3", "cell": {"a": 9.829, "c": 9.287}, "sites": [["Tm", "18f", 0.0366, 0.2507, 0.6404], ["Pu", "3a", 0, 0, 0], ["O", "18f", 0.0296, 0.2198, 0.3976], ["O", "18f", 0.0342, 0.1961, 0.8851]]}}, "notes_on_the_results": {"notes": ["Another state ties with parallel spins, which are shown by convention.", "Through its 7 O, Tm shares edges with 8 Tm and 1 Pu, and corners with 2 Tm and 1 Pu. Through its 6 O, Pu shares edges with 6 Tm, and corners with 6 Tm.", "The formation energy is relative to hcp Tm (taken without spin, though weak 5d moments would lower that metal by about 25 meV per atom in r²SCAN with 4f frozen), distorted δ-Pu (not its usual form, antiferromagnetic in r²SCAN, unlike the real metal) and O₂ molecules.", "The relaxed crystal is itself among the listed phases, one from Alexandria.", "The magnetic order is undecided, since the lowest states are too close to rank with confidence.", "A distortion to a lower symmetry strains the crystal by up to 0.6% and shifts atoms by up to 0.04 Å, which is averaged out in the structure that is given. Before that averaging, Pu has 6 O (2 at 2.04, 2 at 2.06 and 2 at 2.09 Å).", "The band gap is indirect, from a point near k = (0.08, 0.41, 0.6) to the zone-boundary point k = (0.5, 0.5, 0). Both edges of the gap belong to the majority spin. The least direct gap within one spin lies at the zone-boundary point k = (0.5, 0, 0.5). r²SCAN puts the filled 5f levels of plutonium too high and the empty ones too low, so the real gap may be much wider than r²SCAN's, as it was by 1.5 to 2 eV in our tests of three dioxides. Here k is in the reciprocal axes of the conventional cell.", "In VASP's r²SCAN, the gap with spin–orbit coupling is 0.85 eV, against 0.88 eV without it."]}, "run_times": {"relaxation_and_ground_state": ["The learned potential PET-OMat, first guess at the structure, which DFT may not use (19 atoms): 13 s on 4 vCPUs (AMD EPYC).", "Our DFT code, r²SCAN single point, 3 runs (19 atoms): from 8 s (100 k-points, light settings) to 18 s (54 k-points, spin-polarised) on 4 vCPUs (AMD EPYC), summing to 40 s.", "Our DFT code, r²SCAN single point, 32 runs (spin-polarised): from 8 s (19 atoms, 128 k-points, light settings) to 3.9 min (38 atoms, 100 k-points) on 16 vCPUs, summing to 27 min.", "Our DFT code, r²SCAN relaxation, 3 runs (spin-polarised): from 1.7 min (19 atoms, 160 k-points, 6 steps) to 15 min (19 atoms, 96 k-points, 31 steps) on 16 vCPUs (Intel Xeon), summing to 29 min.", "Our DFT code, r²SCAN single point with band energies, 2 runs (19 atoms, 168 k-points, spin-polarised): 2.2 min (bands at 76 k-points) and 3.5 min (bands at 308 k-points) on 16 vCPUs (Intel Xeon)."]}}